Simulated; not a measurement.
{"formula": "IrAlSi", "space_group": "Pmn2_1", "property": "Mössbauer parameters", "of": {"nucleus": "193Ir"}, "method": {"name": "r²SCAN", "program": "dft", "known_error": "These runs use's own PAW data, which differ from the ground state's."}, "notes": ["Spin–orbit coupling is left out, which can move the gradients at and beside Ir. In our tests it moved some heavy elements' by next to nothing, and Bi's in Bi₂Se₃ by over half.", "Where the asymmetry is near 1, the signs and Vzz's axis say little."], "values": {"sites": {"Ir1": {"isomer_shift_mm_per_s": 0.72, "quadrupole_splitting_mm_per_s": 3.9, "Vzz_1e21_V_per_m2": 22.0, "asymmetry": 0.99}, "Ir2": {"isomer_shift_mm_per_s": 0.65, "quadrupole_splitting_mm_per_s": 3.01, "Vzz_1e21_V_per_m2": 18.3, "asymmetry": 0.66, "Vzz_axis": "along a"}}, "mean_isomer_shift_mm_per_s": 0.69}, "structure": {"cell": {"a": 3.583, "b": 6.232, "c": 7.705}, "sites": [["Ir", "2a", 0, 0.026, 0], ["Ir", "2a", 0, 0.4434, 0.2013], ["Al", "2a", 0, 0.2272, 0.6962], ["Al", "2a", 0, 0.6723, 0.4786], ["Si", "2a", 0, 0.0755, 0.3114], ["Si", "2a", 0, 0.6445, 0.9187]], "relaxed_in": "r²SCAN", "starting_structure": "a guess, made by putting other elements into another crystal's structure, and relaxing or resizing it with learned potentials"}, "ground_state": {"method": "r²SCAN", "program": "dft", "energy_above_hull_meV_per_atom": 9, "magnetic_order": "none"}, "notes_on_the_results": {"notes": ["The parameters are for atoms at rest. Velocities are for the γ ray of 73 keV. The splitting has the sign of eQVzz, for the ground level's tabulated quadrupole moment Q of +751 mb (Stone, IAEA, INDC(NDS)-0833, 2021). A site's number counts its element's sites in the structure's order.", "At Ir1 the asymmetry is so near 1 that the quadrupole splitting and Vzz have no sign.", "By Löwdin's projections in the DFT code, Ir1's d orbitals hold 8.13 electrons, and dxy + dx²−y² − (dxz + dyz)/2 − dz² is +0.05, with z along the axis of Vzz; Ir2's d orbitals hold 8.12 electrons, and dxy + dx²−y² − (dxz + dyz)/2 − dz² is −0.12, with z along the axis of Vzz. These counts move charge from anions to cations, so they compare only between sites with like neighbours, and to about 0.03 electron. A positive imbalance makes Vzz more positive, but uneven p orbitals, which aren't counted, often outweigh it.", "The isomer shift is against Ir metal, from the density at the nucleus by a straight line that is fitted to the measured shifts of 7 sites. So few sites make the known error itself unsure, and five of them are complex ions, which we calculated in salts of our own choice."]}, "run_times": {"this_property": ["r²SCAN single point with electric field gradients (12 atoms, 1,050 k-points): 2.2 min on 4 vCPUs (Intel Xeon).", "r²SCAN single point with electric field gradients on a coarser k-mesh as a check (12 atoms, 540 k-points): 39 s on 4 vCPUs (Intel Xeon).", "r²SCAN single point (12 atoms, 540 k-points): 12 s on 16 vCPUs (AMD EPYC).", "Together these used 15 vCPU-minutes."]}}